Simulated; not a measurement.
{"material": "amorphous SiO₂/largely crystalline HfO₂ with an oxide layer of 75% Te and 25% Zr", "family": "dipole layers between amorphous silica and largely crystalline hafnia", "design": {"dopant": "Te", "codopant": "Zr", "share": 25}, "added_cations_1e14_per_cm2": {"Te": 5.44, "Zr": 1.81}, "method": "Learned potentials made this structure. NEP89 quenched the two films, and PET-MAD relaxed them, and then, with every mass set to 25 u, melted the middle of the stack at 5000 K, held it at 3200 K for 4.5 ps, cooled it to 1400 K in 9 ps and then to 100 K, and relaxed it. r²SCAN at 500 eV (PAW, Γ point, dipole correction) then relaxed it for up to 12 steps, towards 0.12 eV/Å. Atoms tagged 0 stayed where the potentials put them, and those tagged 2 moved as one body. The undoped stacks' and crystalline oxides' values were calculated beforehand in the DFT code, with the same PAW files. A threshold shift is the vacuum step of a blank, which is the same stack with a layer of HfO₂, less this stack's.", "check_against_measurements": "This method missed its check: for six elements, differences between mean shifts were 0.32 V off, where 0.25 was allowed and predicting no change gives 0.44. That supports a large change's direction, and not its size. The other quantities are unchecked. No measured shift was compared for Te. No measured shift was compared for Zr.", "limits": "There is no silicon channel, gate metal or fixed charge, and the layer was put at the interface by hand. The potentials have no explicit long-range electrostatics. PET-MAD's energies favour large dipoles more than r²SCAN's do, so it probably exaggerates differences between layers. The slab's free faces can set its gap. The melt's height is fixed by an assumed volume for each oxide, which the added thickness mostly repeats.", "note": "This is one small glass. Its step scatters from glass to glass by 0.6 to 1.2 V, depending on the layer, so only the mean of many is a prediction. A state's shares are as the DFT code divides it among the atoms, and another division would give other shares.", "zero_of_the_shifts": "The blank only adds HfO₂ to HfO₂, which should shift nothing, yet its vacuum step lies 0.26 ± 0.05 V from that of the stack with no layer, for an unknown cause. So the zero of these shifts is unsure by about that much, and those from the blank were mostly more negative than the measured ones.", "threshold_shift_of_all_cells_V": {"mean": -0.697, "standard_error": 0.067, "cells": 126, "mean_from_the_stack_with_no_layer": -0.439}, "r2SCAN": {"vacuum_step_hafnia_less_silica_eV": 0.197, "slab_gap_eV": 2.881, "highest_filled_state_shares": {"O": 0.95, "Si": 0.0, "Hf": 0.05, "Te": 0.0, "Zr": 0.0}, "lowest_empty_state_shares": {"O": 0.42, "Si": 0.03, "Hf": 0.01, "Te": 0.54, "Zr": 0.0}, "threshold_shift_V": -1.427, "largest_force_left_eV_per_angstrom": 1.106, "dopants": {"Te": {"effective_coordination_number": 3.34, "oxygen_bond_angstrom": 1.913, "share_of_its_oxygens_on_Si": 0.2, "share_of_its_oxygens_on_Hf": 0.6}, "Zr": {"effective_coordination_number": 5.31, "oxygen_bond_angstrom": 2.059, "share_of_its_oxygens_on_Si": 0.0, "share_of_its_oxygens_on_Hf": 0.82}}, "Si_O_Si_bridges": 45, "oxygens_on_one_Si": 6, "O_O_bonds": 0}, "structure_from_the_learned_potentials": {"cell_angstrom": [10.5, 10.5, 30.0], "elements": "O Si O O Si Si O O O O O Si O Si O Si O O Si O O O O Si Si O Si O Si O Si O O O Si Si O O Si O O O Si O Si O Si Si Si O O O Si Si O O O Si O O O O O O O Si O O O O O O O O O Hf Hf O O O O O O O O Hf O O O O O O O Hf O O O O O O Hf Hf O O O O Hf O Hf Hf O O O Hf Hf O O O O Hf O O O Hf O Hf O O O Hf Hf Hf O Hf O Hf O Hf Hf Hf Hf O O Hf Te Te Te Te O O O O Te O O Te O O Zr O O O O Zr O O O O", "tags": "100000110010011000101101101111001010101110010001001100001110001000001010212211122222122112221212211112211111122111121221112122222222221111221111111111111111111111111111", "positions_angstrom": [[8.368, 9.459, 9.701], [5.124, 1.172, 6.288], [5.323, 3.706, 8.626], [8.865, 1.651, 5.991], [7.66, 2.62, 6.51], [10.136, 1.412, 6.961], [6.611, 8.513, 17.39], [4.233, 0.35, 10.248], [8.237, 4.099, 6.257], [4.528, 6.225, 8.632], [6.023, 3.798, 14.721], [8.641, 9.618, 8.118], [7.549, 8.554, 5.266], [3.556, 1.908, 13.1], [1.597, 4.765, 12.223], [0.167, 6.698, 8.652], [8.772, 8.165, 7.416], [3.753, 8.69, 9.093], [3.086, 10.078, 9.437], [9.89, 0.076, 7.839], [10.455, 4.15, 10.214], [4.964, 1.193, 12.679], [0.75, 8.021, 7.856], [9.554, 7.311, 11.584], [1.498, 0.75, 11.316], [2.434, 0.303, 8.152], [7.223, 8.761, 10.623], [10.277, 7.191, 10.135], [10.051, 10.008, 13.202], [3.333, 4.322, 10.096], [5.025, 7.752, 8.676], [9.002, 6.321, 5.447], [6.182, 1.849, 10.363], [10.246, 2.674, 7.99], [8.805, 2.07, 12.058], [6.013, 2.256, 8.823], [2.633, 1.782, 11.79], [3.163, 4.462, 7.228], [10.155, 2.657, 9.628], [0.867, 0.281, 12.695], [6.424, 9.898, 11.442], [3.552, 1.296, 5.908], [1.809, 5.321, 6.926], [2.96, 1.334, 14.457], [9.44, 5.14, 6.476], [1.423, 5.681, 8.479], [2.34, 0.419, 6.542], [0.077, 4.476, 11.805], [8.935, 7.883, 5.807], [7.305, 10.165, 7.393], [8.808, 2.186, 10.432], [7.407, 2.636, 12.675], [4.047, 4.688, 8.62], [1.264, 8.144, 6.307], [5.156, 1.198, 7.926], [0.493, 4.634, 6.206], [6.18, 7.905, 9.759], [5.455, 0.68, 11.223], [9.945, 3.166, 12.576], [9.471, 5.82, 7.953], [0.996, 1.225, 6.136], [10.416, 8.448, 5.403], [9.717, 5.809, 12.227], [2.024, 6.709, 6.06], [6.22, 2.295, 5.798], [6.49, 9.203, 6.345], [7.465, 2.416, 8.114], [5.609, 8.139, 7.2], [10.105, 8.523, 12.487], [2.268, 9.375, 6.019], [0.715, 1.597, 10.198], [5.518, 10.246, 5.61], [4.377, 5.075, 24.684], [8.672, 8.384, 19.867], [6.862, 10.324, 22.916], [8.336, 3.325, 24.303], [6.758, 8.8, 19.553], [0.386, 9.984, 18.856], [7.669, 0.085, 20.422], [1.612, 3.321, 22.917], [4.379, 8.573, 24.68], [6.859, 3.326, 22.921], [9.584, 3.333, 22.716], [4.38, 1.574, 24.681], [5.638, 8.454, 21.111], [5.747, 5.075, 23.211], [4.337, 10.326, 22.724], [8.631, 5.625, 19.889], [5.928, 10.481, 18.62], [1.612, 6.821, 22.92], [1.937, 1.569, 24.731], [9.632, 1.576, 24.669], [5.473, 5.053, 21.084], [0.498, 5.072, 23.202], [0.404, 8.79, 21.122], [7.191, 8.576, 24.732], [1.936, 5.069, 24.732], [3.379, 6.782, 18.577], [5.303, 3.234, 18.968], [8.894, 0.464, 16.926], [9.978, 6.928, 20.531], [0.501, 8.57, 23.2], [4.333, 6.827, 22.725], [4.015, 6.57, 15.664], [6.88, 2.07, 17.211], [3.023, 4.774, 20.198], [10.351, 9.582, 16.748], [0.932, 1.223, 16.864], [3.176, 8.029, 17.028], [0.502, 1.571, 23.2], [7.192, 1.574, 24.731], [3.045, 8.434, 20.691], [2.904, 1.438, 20.299], [2.234, 10.033, 19.983], [4.003, 3.016, 20.672], [1.937, 8.572, 24.731], [5.613, 1.786, 21.06], [6.861, 6.824, 22.921], [1.614, 10.322, 22.914], [6.847, 1.664, 19.515], [6.865, 4.756, 17.48], [2.75, 4.217, 17.079], [9.63, 5.077, 24.677], [9.788, 3.38, 20.5], [9.632, 8.573, 24.672], [8.338, 6.823, 24.304], [4.332, 3.33, 22.726], [9.584, 6.825, 22.715], [7.19, 5.074, 24.734], [3.082, 3.32, 24.31], [8.338, 10.323, 24.301], [5.749, 1.574, 23.209], [9.587, 10.325, 22.715], [3.084, 10.32, 24.307], [0.688, 6.838, 19.033], [1.781, 5.264, 18.723], [7.774, 3.308, 20.284], [4.276, 6.889, 20.532], [3.084, 6.82, 24.31], [5.75, 8.575, 23.209], [2.839, 0.494, 16.272], [5.953, 6.888, 19.276], [4.499, 1.477, 16.737], [9.639, 10.307, 20.481], [2.591, 5.321, 15.561], [5.544, 3.454, 16.957], [3.549, 4.964, 11.894], [9.791, 2.175, 17.319], [9.178, 7.944, 16.6], [10.036, 9.876, 14.765], [3.053, 9.781, 18.218], [1.93, 9.897, 10.544], [6.942, 4.398, 13.249], [7.957, 7.624, 11.516], [7.12, 9.495, 15.086], [7.464, 7.818, 15.854], [0.121, 1.564, 21.081], [1.554, 6.496, 16.605], [6.815, 5.059, 19.523], [0.363, 5.041, 21.077], [9.163, 1.728, 19.065], [0.342, 3.677, 18.689], [5.648, 4.744, 11.899], [6.032, 0.054, 16.635], [8.909, 0.546, 12.587], [3.703, 3.559, 13.187], [4.351, 9.506, 16.05], [1.746, 9.186, 16.13]]}, "structure_after_r2SCAN": {"cell_angstrom": [10.5, 10.5, 30.0], "elements": "O Si O O Si Si O O O O O Si O Si O Si O O Si O O O O Si Si O Si O Si O Si O O O Si Si O O Si O O O Si O Si O Si Si Si O O O Si Si O O O Si O O O O O O O Si O O O O O O O O O Hf Hf O O O O O O O O Hf O O O O O O O Hf O O O O O O Hf Hf O O O O Hf O Hf Hf O O O Hf Hf O O O O Hf O O O Hf O Hf O O O Hf Hf Hf O Hf O Hf O Hf Hf Hf Hf O O Hf Te Te Te Te O O O O Te O O Te O O Zr O O O O Zr O O O O", "tags": "100000110010011000101101101111001010101110010001001100001110001000001010212211122222122112221212211112211111122111121221112122222222221111221111111111111111111111111111", "positions_angstrom": [[8.354, 9.48, 9.696], [5.124, 1.172, 6.288], [5.323, 3.706, 8.626], [8.865, 1.651, 5.991], [7.66, 2.62, 6.51], [10.136, 1.412, 6.961], [6.594, 9.408, 17.052], [4.27, 0.328, 10.243], [8.237, 4.099, 6.257], [4.528, 6.225, 8.632], [6.261, 5.073, 14.03], [8.641, 9.618, 8.118], [7.549, 8.554, 5.266], [3.597, 2.126, 12.972], [1.725, 4.735, 12.224], [0.167, 6.698, 8.652], [8.772, 8.165, 7.416], [3.753, 8.69, 9.093], [3.094, 10.087, 9.453], [9.89, 0.076, 7.839], [10.53, 4.194, 10.228], [4.917, 1.208, 12.664], [0.75, 8.021, 7.856], [9.62, 7.387, 11.576], [1.496, 0.805, 11.361], [2.434, 0.303, 8.152], [7.228, 8.773, 10.631], [10.279, 7.236, 10.103], [10.056, 10.091, 13.197], [3.239, 4.348, 10.014], [5.025, 7.752, 8.676], [9.002, 6.321, 5.447], [6.193, 1.837, 10.357], [10.246, 2.674, 7.99], [8.784, 2.214, 12.101], [6.013, 2.256, 8.823], [2.63, 1.888, 11.704], [3.163, 4.462, 7.228], [10.16, 2.707, 9.652], [0.934, 0.337, 12.788], [6.44, 9.9, 11.481], [3.552, 1.296, 5.908], [1.809, 5.321, 6.926], [2.9, 1.927, 14.359], [9.44, 5.14, 6.476], [1.423, 5.681, 8.479], [2.34, 0.419, 6.542], [0.19, 4.532, 11.826], [8.935, 7.883, 5.807], [7.305, 10.165, 7.393], [8.783, 2.347, 10.458], [7.377, 2.82, 12.688], [4.047, 4.688, 8.62], [1.264, 8.144, 6.307], [5.156, 1.198, 7.926], [0.493, 4.634, 6.206], [6.176, 7.927, 9.765], [5.467, 0.683, 11.24], [9.972, 3.273, 12.593], [9.471, 5.82, 7.953], [0.996, 1.225, 6.136], [10.416, 8.448, 5.403], [9.919, 5.931, 12.241], [2.024, 6.709, 6.06], [6.22, 2.295, 5.798], [6.49, 9.203, 6.345], [7.465, 2.416, 8.114], [5.609, 8.139, 7.2], [10.119, 8.679, 12.357], [2.268, 9.375, 6.019], [0.636, 1.57, 10.233], [5.518, 10.246, 5.61], [4.815, 6.089, 24.42], [9.033, 9.361, 19.842], [7.3, 11.338, 22.652], [8.775, 4.339, 24.039], [7.154, 9.735, 19.243], [0.708, 10.956, 18.629], [8.071, 1.086, 20.102], [2.05, 4.335, 22.654], [4.817, 9.587, 24.417], [7.297, 4.34, 22.657], [10.022, 4.347, 22.452], [4.818, 2.588, 24.417], [6.086, 9.454, 20.815], [6.185, 6.089, 22.947], [4.775, 11.34, 22.46], [9.06, 6.548, 19.776], [6.289, 11.442, 18.392], [2.05, 7.835, 22.656], [2.375, 2.583, 24.467], [10.07, 2.59, 24.406], [5.927, 6.031, 20.818], [0.936, 6.086, 22.939], [0.883, 9.813, 20.843], [7.629, 9.59, 24.468], [2.374, 6.083, 24.469], [3.677, 7.828, 18.387], [5.66, 4.23, 18.652], [9.839, 1.559, 16.394], [10.389, 7.944, 20.292], [0.939, 9.584, 22.936], [4.771, 7.841, 22.461], [4.574, 7.578, 15.619], [7.247, 2.935, 16.916], [3.488, 5.829, 20.051], [10.588, 10.329, 16.781], [1.675, 2.778, 17.047], [3.469, 9.032, 16.799], [0.94, 2.585, 22.936], [7.63, 2.588, 24.467], [3.508, 9.436, 20.507], [3.307, 2.431, 20.13], [2.623, 11.002, 19.875], [4.428, 4.0, 20.442], [2.375, 9.586, 24.467], [6.03, 2.803, 20.773], [7.299, 7.838, 22.657], [2.052, 11.336, 22.651], [7.25, 2.631, 19.209], [7.348, 5.633, 17.235], [3.162, 5.364, 16.992], [10.068, 6.091, 24.413], [10.135, 4.428, 20.255], [10.07, 9.587, 24.408], [8.776, 7.837, 24.04], [4.77, 4.344, 22.462], [10.022, 7.839, 22.452], [7.628, 6.088, 24.47], [3.52, 4.334, 24.046], [8.776, 11.337, 24.037], [6.187, 2.588, 22.945], [10.026, 11.339, 22.452], [3.522, 11.334, 24.043], [0.996, 7.852, 18.678], [2.162, 6.273, 18.648], [8.143, 4.262, 20.026], [4.703, 7.857, 20.286], [3.522, 7.834, 24.046], [6.188, 9.589, 22.945], [3.056, 1.533, 16.296], [6.356, 7.828, 18.996], [4.769, 2.562, 16.446], [10.012, 11.324, 20.292], [3.201, 6.33, 15.39], [5.998, 4.387, 16.699], [3.612, 5.103, 11.724], [10.372, 3.334, 17.076], [9.102, 8.964, 16.994], [9.872, 9.715, 14.727], [3.381, 10.752, 18.063], [1.955, 9.951, 10.583], [7.089, 4.725, 12.491], [8.001, 7.634, 11.496], [7.459, 10.686, 15.025], [7.795, 8.928, 15.651], [0.496, 2.594, 20.807], [2.011, 7.604, 16.064], [7.255, 6.031, 19.272], [0.863, 6.062, 20.77], [9.556, 2.753, 18.713], [0.666, 4.771, 18.471], [5.621, 4.962, 11.321], [6.165, 0.992, 16.407], [8.966, 0.678, 12.57], [4.046, 3.697, 12.858], [4.509, 10.515, 15.795], [1.899, 10.257, 16.051]]}, "run_times": ["melt and quench of 2 cells with the learned potential PET-MAD, 64 runs (168 atoms): 2,189 to 7,628 s each on 4 vCPUs (AMD EPYC, Intel Xeon).", "r²SCAN relaxation, 128 runs (168 atoms): 124 to 956 s each on 16 vCPUs (AMD EPYC, Intel Xeon).", "HSE06 single point, 3 runs (168 atoms): 392 to 545 s each on 16 vCPUs (AMD EPYC)."]}